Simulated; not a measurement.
{"formula": "Y6CO2N2", "space_group": "C2/m", "property": "band gap", "method": {"name": "HSE06, without phonons or spin–orbit coupling", "program": "dft", "known_error": "In our tests HSE06 closed several narrow gaps, of up to 0.3 eV, and an optical one of 0.75 eV. A zero can also be false where the real crystal has a lower symmetry."}, "notes": ["The calculation keeps the crystal's symmetry, so it could miss a gap that needs orbitals or charges to order, or atoms to pair."], "values": {"band_gap_eV": 0.0}, "structure": {"cell": {"a": 6.027, "b": 10.455, "c": 6.036, "beta": 109.6}, "sites": [["Y", "4i", 0.2377, 0, 0.7536], ["Y", "8j", 0.2389, 0.1723, 0.2504], ["C", "2a", 0, 0, 0], ["O", "4g", 0, 0.3307, 0], ["N", "4h", 0, 0.1658, 0.5]], "relaxed_in": "r²SCAN", "starting_structure": "a calculated one from the Alexandria database"}, "ground_state": {"method": "r²SCAN", "program": "dft", "energy_above_hull_meV_per_atom": 44, "band_gap_eV": 0.0, "magnetic_order": "none"}, "run_times": {"this_property": ["HSE06 single point with band energies (11 atoms, 100 k-points, bands at 8 k-points): 27 s on 16 vCPUs (AMD EPYC)."]}}